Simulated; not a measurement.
{"formula": "TiIn2", "space_group": "Cmmm", "property": "electric field gradients and quadrupole couplings", "method": {"name": "r²SCAN", "program": "dft", "known_error": "In our tests on 74 crystals, 83 quadrupole couplings of various elements lay typically 10% from the measured ones, and within 25% four times in five, though small ones can be far off."}, "notes": ["The gradients are for atoms at rest. Vzz is the tensor's principal value of largest size. A coupling is the size of eQVzz/h, for the isotope's tabulated quadrupole moment Q (Stone, IAEA, INDC(NDS)-0833, 2021). A site's number counts its element's sites in the structure's order.", "Spin–orbit coupling is left out, which can move the gradients at and beside In. In our tests it moved some heavy elements' by next to nothing, and Bi's in Bi₂Se₃ by over half."], "caution": "Some of these results are doubtful; see the notes after them.", "structure": {"cell": {"a": 4.26, "b": 13.113, "c": 4.347}, "sites": [["Ti", "4i", 0, 0.3421, 0], ["In", "2a", 0, 0, 0], ["In", "2c", 0.5, 0, 0.5], ["In", "4j", 0, 0.1761, 0.5]], "relaxed_in": "r²SCAN", "starting_structure": "a calculated one from the Alexandria database"}, "values": {"sites": {"Ti": {"Vzz_1e21_V_per_m2": 1.64, "asymmetry": 0.63, "isotope": "49Ti", "quadrupole_coupling_size_MHz": 9.8, "highest_NQR_line_MHz": 2.01}, "In1": {"Vzz_1e21_V_per_m2": 13.0, "asymmetry": 0.41, "Vzz_axis": "along c", "isotope": "115In", "quadrupole_coupling_size_MHz": 243, "highest_NQR_line_MHz": 39.9}, "In2": {"Vzz_1e21_V_per_m2": 14.0, "asymmetry": 0.33, "Vzz_axis": "along a", "isotope": "115In", "quadrupole_coupling_size_MHz": 262, "highest_NQR_line_MHz": 43.3}, "In3": {"Vzz_1e21_V_per_m2": 9.44, "asymmetry": 0.97, "Vzz_axis": "along b", "isotope": "115In", "quadrupole_coupling_size_MHz": 176, "highest_NQR_line_MHz": 27.0}}}, "ground_state": {"method": "r²SCAN", "program": "dft", "energy_above_hull_meV_per_atom": 88, "magnetic_order": "none"}, "notes_on_the_results": {"notes": ["By Löwdin's projections, In1's p orbital along the axis of Vzz holds 0.60 electrons, and the two across it 0.79 each on average; In2's p orbital along the axis of Vzz holds 0.60 electrons, and the two across it 0.81 each on average; In3's p orbital along the axis of Vzz holds 0.67 electrons, and the two across it 0.84 each on average. These counts move charge from anions to cations, so they compare only between sites with like neighbours, and to about 0.03 electron. In our tests such counts followed large changes of a gradient, but not always those of about 10%.", "At Ti, a coarser mesh of k-points may change the gradient by up to a quarter, or by 0.04 × 10²¹ V/m² where it is small.", "Where the asymmetry is near 1, Vzz's sign and axis say little."]}, "run_times": {"this_property": ["r²SCAN single point with electric field gradients (6 atoms, 3,200 k-points): 38 s on 16 vCPUs (Intel Xeon).", "r²SCAN single point with electric field gradients (6 atoms, 1,500 k-points): 35 s on 4 vCPUs (Intel Xeon).", "r²SCAN single point (6 atoms, 756 k-points): 31 s on 4 vCPUs (Intel Xeon).", "Together these used 15 vCPU-minutes."]}}